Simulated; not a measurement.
{"formula": "MgIn2SnAs4", "space_group": "I-42m", "property": "point defect", "of": {"defect": "Mg vacancy"}, "method": {"name": "r²SCAN+rVV10 supercell at one k-point, searched from several starting structures in PBEsol, corrected for its size, and set against HSE06's band edges", "program": "VASP 6.6.1, with our DFT code for the band edges and the permittivity, and pydefect 0.10.1 for the correction", "known_error": "This sort of defect wasn't checked systematically, but donors' levels deeper than 0.1 eV were 0.4 eV from measured ones on average, and anion vacancies' 0.6 eV; formation energies were 0.5 eV off for Schottky and Frenkel pairs, nearly all in halides, and a like calculation of neutral oxygen vacancies was 0.8 eV off."}, "notes": ["Charges from +2 to −2 were calculated, in a supercell of 48 atoms whose images lie 11.3 Å apart. There, at one mean-value k-point, away from Γ, VASP relaxed 16 defect structures with PBEsol, and then, with r²SCAN+rVV10, the best at each charge that the defect held. A relaxation stops, often at its first step in the second functional, once it is predicted to gain under 4 meV more in the first or 8 meV in the second, and that gain is counted. One that runs out of steps may have up to 50 meV left. The size correction (after Kumagai and Oba) uses a static permittivity of 13.5 to 13.7 by axis.", "At a charge of 0 or above, the vacancy's holes can bond the anions around it in many ways. So further starting structures brought those anions together, or moved one towards the empty site. The most promising new structures, if any, were also relaxed in r²SCAN+rVV10, and count where it finds them clearly lower. A still lower one isn't ruled out."], "caution": "Some of these results are doubtful; see the notes after them.", "structure": {"cell": {"a": 6.075, "c": 12.02}, "sites": [["Mg", "2a", 0, 0, 0], ["In", "4d", 0, 0.5, 0.25], ["Sn", "2b", 0, 0, 0.5], ["As", "8i", 0.2493, 0.2493, 0.1229]], "relaxed_in": "r²SCAN+rVV10", "starting_structure": "a calculated one, made by putting other elements into a structure from the Materials Project or the Crystallography Open Database and relaxing it with the learned potential PET-OMat"}, "values": {"host_band_gap_eV": 0.92, "stable_charges": [2, -2], "further_charges_may_be_stable": true, "transition_levels": [{"charges": "+2/-2", "above_valence_band_eV": 0.32, "below_conduction_band_eV": 0.6}], "formation_energy_with_fermi_level_at_valence_band_top_eV": {"+2": 1.7, "+1": 2.16, "0": 2.62, "-2": 2.96}, "formation_energy_with_fermi_level_in_mid_gap_eV": 2.04, "growth_for_these_energies": {"favours_the_defect": "most", "chemical_potentials_from_elements_at_0_K_eV": {"Mg": -1.4}, "in_equilibrium_with": ["solid InAs from the Materials Project", "solid SnAs from the Materials Project", "solid SnAs₃ (structure by analogy)"]}, "opposite_growth": {"chemical_potentials_from_elements_at_0_K_eV": {"Mg": -1.15}, "in_equilibrium_with": ["elemental Sn", "solid InAs from the Materials Project", "solid Mg₃As₂ from the Materials Project"], "adds_to_formation_energy_eV": 0.26}, "capture_of_a_carrier": {"charge_before": 1, "captures": "hole", "zero_phonon_line_eV": 0.46, "relaxation_energy_eV": 0.4, "mean_phonon_energy_meV": 8, "huang_rhys_factor": 47.8, "classical_barrier_to_nonradiative_capture_eV": 0.0, "emission_peak_if_radiative_eV": null, "emission_width_at_300_K_eV": null}}, "ground_state": {"method": "r²SCAN+rVV10", "program": "our DFT code", "energy_above_hull_meV_per_atom": 0, "magnetic_order": "none"}, "notes_on_the_results": {"notes": ["Aligned by the mean electrostatic potential, HSE06's valence-band top lies 0.16 eV below r²SCAN+rVV10's, and its conduction-band bottom 0.13 eV above r²SCAN+rVV10's, whose gap is 0.63 eV with the supercell's settings. These values leave out spin–orbit coupling, which narrows the ground state's gap by 0.10 eV. Unless it is said below, a deep level stays put while those edges move, so its depth changes by that edge's shift.", "The level (+2/−2) takes more than one electron at once (negative U), and there the charge +1 lies 0.15 eV higher, 0 lies 0.29 eV higher and −1 lies 0.19 eV higher by a hydrogen-like estimate.", "At a charge of −2, its 4 nearest As (at first 2.60 Å away) move about 0.3 Å inwards. At a charge of +2, one As atom nearby moves 2.5 Å, into the empty site, and then has 3 As at 2.50 to 2.52 Å.", "At a charge of 0 it or the atoms near it can rearrange, but the best such structure that was found misses being stable by 0.29 eV where it comes nearest: one As atom nearby moves 2.5 Å, into the empty site, and then has 3 As at 2.51 to 2.53 Å.", "At a charge of +1 the defect can capture a hole from the valence-band top, which frees 0.46 eV. The atoms then move, by 14.0 amu^½ Å in mass-weighted distance, and give 0.40 eV to phonons, so the emission peaks at 0.07 eV. By the forces that set off that motion, the phonons' mean energy is 8 meV, and so the Huang–Rhys factor is 48. That makes the band 0.14 eV wide at half its height in the cold, and 0.34 eV at 300 K. The two states' parabolas cross 0.00 eV up, which is the classical barrier to capture without light. Any error in HSE06's gap passes into these energies. This capture is at the level (+2/+1), 0.46 eV above the valence-band top and 0.45 eV below the conduction-band bottom. That isn't among the levels above, since the state at a charge of +1 misses being stable by 0.15 eV where it comes nearest. In that state, with one unpaired electron, one As atom nearby moves 2.5 Å, into the empty site, and then has 3 As at 2.52 Å. Stiff modes rule the phonons' mean energy, so the Huang–Rhys factor is a lower bound. By these energies so much of what the capture frees goes to phonons that it would hardly give light, so its peak and width are only for information. In our tests in GaN, this method's emission peaks were 0.15 to 0.9 eV too low.", "With the Fermi level at the valence-band top, In on Mg's site and a distant vacancy of In together cost 0.6 eV less, so there this vacancy may turn into such a pair.", "At a charge of +2 it has in effect become As on Mg's site beside a vacancy of As. No barrier to that change was calculated, so a plain vacancy may persist, with other levels. Only the nearest neighbours are listed, so longer bonds may be left out.", "The remaining notes are on the crystal's structure and ground state.", "At its size, the gap in r²SCAN+rVV10 is typically 20 to 40% too narrow, by our tests, and can be under half the real one."]}, "run_times": {"this_property": ["Our DFT code, r²SCAN single point, 2 runs (8 atoms): 7 s (75 k-points) and 7 s (200 k-points) on 4 vCPUs.", "Our DFT code, r²SCAN single point with band energies, 3 runs (8 atoms): from 8 s (5×5×5 k-mesh, bands at 3 k-points) to 20 s (5×5×5 k-mesh, bands at 70 k-points) on 4 vCPUs, summing to 36 s.", "Our DFT code, HSE06 single point (8 atoms, 75 k-points): 20 s on 16 vCPUs (AMD EPYC).", "Our DFT code, r²SCAN DFPT Γ-point phonons, permittivity and Born charges with their ground state (8 atoms, 200 k-points, further k-points of its own for the field's response): 6 s on one H100 GPU.", "pydefect, finite-size charge corrections, 15 runs: 2 to 3 s each on 4 vCPUs (AMD EPYC), summing to 33 s.", "Its runs, timed or not, include those on the perfect crystal, and any on an element, but not those behind its hull of competing phases."]}}